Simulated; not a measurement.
{"formula": "PdAgZn4", "space_group": "C2/m", "property": "relaxed structure and formation energy", "method": {"name": "r²SCAN", "program": "dft", "known_error": "On alloys and other crystals with few anions or none in our tests, it missed measured formation enthalpies by 0.05 eV per atom and volumes by 1.5% on average. Its competing phases and elements may have used any of our builds. Put on one zero, their energies agreed within 0.13 meV per atom in nine of ten, but about one magnetic run in fifty ended in another state."}, "notes": ["The hull is built from a list of measured and predicted phases of these elements, in the same method. Most of those were relaxed by a learned potential and then loosely by DFT, which in a few left the potential's cell as it was.", "In our tests the cohesive energies of 22 transition metals missed by 0.4 eV per atom on average, and a compound carries its elements' errors in proportion.", "The states at the Fermi level are averaged over about 0.1 eV.", "A label such as Zn1 counts that element's sites, in the structure's order.", "The formation energy is relative to fcc Pd (ferromagnetic in r²SCAN, unlike the real metal; the moments lower that metal by about 10 meV per Pd atom), fcc Ag and hcp Zn.", "Our list of phases has no other structure of this formula, so none was compared."], "caution": "Some of these results are doubtful; see the notes after them.", "values": {"formation_energy_eV_per_atom": -0.222, "energy_above_hull_meV_per_atom": 45, "cohesive_energy_eV_per_atom": 2.36, "band_gap_eV": 0.0, "states_at_fermi_level_per_eV_per_atom": 0.24, "unenhanced_sommerfeld_coefficient_mJ_per_K2_per_mol_of_atoms": 0.55, "density_g_per_cm3": 9.1, "volume_Å3_per_atom": 14.47, "magnetic_order": "none", "dimensions_of_bonding": 3, "is_polar": false, "nearest_neighbours_Å": {"Zn–Zn": 2.59, "Pd–Zn": 2.63, "Ag–Zn": 2.7}, "neighbours": {"Pd": "10 Zn (4 at 2.63, 4 at 2.65 and 2 at 2.95 Å) and 2 Ag at 3.03 Å", "Ag": "10 Zn (4 at 2.70, 4 at 2.72 and 2 at 2.91 Å) and 2 Pd at 3.03 Å", "Zn1": "9 Zn at 2.64 to 3.23 Å, 2 Pd at 2.65 Å and 3 Ag (2 at 2.72 and 1 at 2.91 Å)", "Zn2": "9 Zn at 2.59 to 3.23 Å, 3 Pd (2 at 2.63 and 1 at 2.95 Å) and 2 Ag at 2.70 Å"}, "shortest_distances_of_other_pairs_Å": {"Pd–Pd": 3.23, "Ag–Ag": 3.23}, "lowest_mixture_of_other_formulas": [{"formula": "PdZn3", "space_group": "I4/mmm", "share_of_atoms": 0.667, "formation_energy_eV_per_atom": -0.376, "structure_is_from": "the Materials Project"}, {"formula": "Ag6Zn7", "space_group": "R-3m", "share_of_atoms": 0.271, "formation_energy_eV_per_atom": -0.052, "structure_is_from": "Alexandria"}, {"formula": "Ag2Zn", "space_group": "P-62m", "share_of_atoms": 0.062, "formation_energy_eV_per_atom": -0.038, "structure_is_from": "Alexandria"}], "energy_above_that_mixture_meV_per_atom": 45}, "structure": {"cell": {"a": 9.364, "b": 3.231, "c": 6.069, "beta": 108.97}, "sites": [["Pd", "2a", 0, 0, 0], ["Ag", "2c", 0, 0, 0.5], ["Zn", "4i", 0.3288, 0, 0.6754], ["Zn", "4i", 0.3331, 0, 0.156]], "relaxed_in": "r²SCAN", "before_relaxation": {"source": "a calculated one from the Alexandria database", "space_group": "C2/m", "cell": {"a": 9.407, "b": 2.906, "c": 7.196, "beta": 112.68}, "sites": [["Pd", "2a", 0, 0, 0], ["Ag", "2c", 0, 0, 0.5], ["Zn", "4i", 0.3303, 0, 0.6757], ["Zn", "4i", 0.3344, 0, 0.157]]}}, "notes_on_the_results": {"notes": ["DFT reaches this structure both by itself and after a learned potential has taken the relaxation's first steps. No distortion of lower symmetry was looked for, except any that an order of spins or orbitals brings, so the crystal may be unstable against one.", "The crystal's relaxation moved far from the starting structure.", "No lower state came from starting with parallel or opposed spins."]}, "run_times": {"relaxation_and_ground_state": ["The learned potential PET-MAD, first guess at the structure, which DFT may not use (6 atoms): 15 s on 4 vCPUs (Intel Xeon).", "r²SCAN single point, 17 runs (6 atoms): from 10 s (392 k-points, light settings) to 24 s (1,152 k-points) on 4 vCPUs (AMD EPYC), summing to 3.9 min.", "r²SCAN single point, 8 runs (12 atoms, spin-polarised, light settings): from 9 s (225 k-points) to 19 s (216 k-points) on 16 vCPUs (AMD EPYC), summing to 98 s.", "r²SCAN relaxation, 4 runs (6 atoms): from 12 s (480 k-points, 6 steps) to 29 s (972 k-points, 11 steps) on 16 vCPUs (AMD EPYC), summing to 75 s.", "r²SCAN relaxation, 2 runs (6 atoms, 180 k-points): 13 s (4 steps) and 21 s (9 steps) on 4 vCPUs (AMD EPYC).", "r²SCAN single point with band energies (6 atoms, 525 k-points, bands at 642 k-points): 10 s on 16 vCPUs (AMD EPYC).", "Together these used 68 vCPU-minutes."]}}